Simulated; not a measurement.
{"formula": "Hg2As3Br", "space_group": "C2/c", "property": "orbital make-up of the electronic states", "method": {"name": "r²SCAN+rVV10, with Löwdin's projections of the states", "program": "our DFT code", "known_error": "In our tests on 61 crystals, our DFT code and VASP agreed within 0.05 eV on a centre and 1 point on a share nine times in ten, but another choice of orbitals often changes a share by 10 to 60% of itself, and typically moves a centre by 0.1 eV, or by 0.3 for an early metal's d and 0.7 for a metal's p."}, "notes": ["Our DFT code projects the states on free atoms' orbitals, made orthogonal by Löwdin's method, and our own script averages over energy, so counts and shares are approximate.", "A shell's centre is the mean energy of the middle 80% of its filled states, over all its element's atoms, and its marks are the means around their 10% and 90% points. Its count includes its share of the bonds, so a formally empty shell has one too.", "Energies are from the valence-band top, and states are counted down to −17 eV. A shell may have gaps between its marks, so its centre is a mean and needn't be a level. Weight in a distant band can pull a mark far out, and the centre too.", "The shares of the highest filled and the lowest empty state are means over any states that are degenerate with them. Those within 0.3 eV can differ, since a flatter band nearby can outweigh that state.", "The rest of the states lies in shells that aren't named, such as most elements' outer s, or in no orbital, as between the atoms. Most metals' empty p shells aren't projected on, so their neighbours' counts and shares take in part of that weight.", "These states are calculated without spin–orbit coupling, which would split Br 4p and Hg 5d.", "The remaining notes are on the crystal's structure and ground state.", "Without spin–orbit coupling, a narrow gap in r²SCAN+rVV10 of a compound of Sb, Te, Hg or Tl can be too wide as well as too narrow."], "caution": "The crystal's structure or ground state is in some doubt; see the notes after the results.", "structure": {"cell": {"a": 8.121, "b": 9.32, "c": 8.171, "beta": 99.25}, "sites": [["Hg", "8f", 0.2213, 0.1321, 0.1538], ["As", "4e", 0, 0.295, 0.25], ["As", "8f", 0.1292, 0.4387, 0.4855], ["Br", "4e", 0, 0.8653, 0.25]], "relaxed_in": "r²SCAN+rVV10", "starting_structure": "a calculated one from the Materials Project"}, "values": {"filled_shells": {"Hg 5d": {"electrons_per_atom": 9.9, "centre_eV": -6.53, "lower_mark_eV": -7.1, "upper_mark_eV": -5.8}, "As 4s": {"electrons_per_atom": 1.8, "centre_eV": -10.56, "lower_mark_eV": -13.3, "upper_mark_eV": -4.2}, "As 4p": {"electrons_per_atom": 3.5, "centre_eV": null, "lower_mark_eV": null, "upper_mark_eV": -0.6}, "Br 4p": {"electrons_per_atom": 5.7, "centre_eV": -1.9, "lower_mark_eV": -4.1, "upper_mark_eV": -0.8}}, "shares_within_0.3_eV_of_the_valence_band_top_percent": {"As 4p": 66, "Br 4p": 16, "As 4s": 3, "Hg 5d": 2, "the rest": 12}, "shares_within_0.3_eV_of_the_conduction_band_bottom_percent": {"As 4p": 50, "As 4s": 16, "Br 4p": 4, "Hg 5d": 2, "the rest": 27}, "shares_of_the_highest_filled_state_percent": {"As 4p": 71, "Br 4p": 9, "As 4s": 4, "Hg 5d": 3, "the rest": 13}, "shares_of_the_lowest_empty_state_percent": {"As 4p": 57, "As 4s": 13, "Hg 5d": 3, "Br 4p": 1, "the rest": 26}}, "ground_state": {"method": "r²SCAN+rVV10", "program": "our DFT code", "energy_above_hull_meV_per_atom": 0, "magnetic_order": "none"}, "notes_on_the_results": {"notes": ["Part of As 4p lies far down, among the s bands, which pull its lower mark down to −8.1 eV, and can pull its centre too, which comes out at −3.02 eV, so neither is given as a value.", "The remaining notes are on the crystal's structure and ground state.", "Learned potentials relaxed some other structures of this formula and put them higher, and DFT didn't calculate them, so one may still be lower."]}, "run_times": {"this_property": ["Our DFT code, r²SCAN+rVV10 single point with density of states (12 atoms, 48 k-points, 567-point k-mesh for the density of states): 27 s on 16 vCPUs (AMD EPYC)."]}}